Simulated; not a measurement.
{"formula": "Ca4Bi2O", "space_group": "I4/mmm", "property": "spin–orbit splittings at the band edges", "method": {"name": "r²SCAN with spin–orbit coupling", "program": "dft", "known_error": "In our tests on 11 semiconductors with no atom heavier than tellurium, r²SCAN's split-off energies were typically 5% under the measured ones (in Carrier and Wei, arXiv:cond-mat/0403409), while its gaps are usually too narrow, and its spin splittings have had only one test against measurement (Sakano et al., arXiv:1205.3005)."}, "notes": ["The bands, and so the gap, were made self-consistent with spin–orbit coupling, with no atom moved.", "The crystal has an inversion, which with time reversal keeps every level twofold, so no band's spins are split.", "Coordinates of k are in the reciprocal axes of the conventional cell.", "The remaining notes are on the crystal's structure and ground state.", "Without spin–orbit coupling, the gap in r²SCAN+rVV10 of a compound of Pb, Bi or Po can be far wider than the real one, as it is in PbTe and Bi₂Te₃.", "With spin–orbit coupling a gap in r²SCAN+rVV10 is usually too narrow, so it needn't be nearer the real one than the gap without."], "structure": {"cell": {"a": 4.716, "c": 16.418}, "sites": [["Ca", "4c", 0, 0.5, 0], ["Ca", "4e", 0, 0, 0.1631], ["Bi", "4e", 0, 0, 0.3594], ["O", "2a", 0, 0, 0]], "relaxed_in": "r²SCAN+rVV10", "starting_structure": "a calculated one from the Materials Project"}, "values": {"r²SCAN_gap_without_the_coupling_eV": 1.17, "r²SCAN_gap_with_the_coupling_eV": 0.65, "valence_top_at": "Γ", "conduction_bottom_at": "zone-boundary point k = (0, 0, 1)", "valence_spin_splitting_meV": 0, "valence_spin_splitting_coefficient_α_eV_Å": 0, "conduction_spin_splitting_meV": 0, "conduction_spin_splitting_coefficient_α_eV_Å": 0}, "ground_state": {"method": "r²SCAN+rVV10", "program": "dft", "energy_above_hull_meV_per_atom": 0, "magnetic_order": "none"}, "notes_on_the_results": {"notes": ["Without the coupling, the valence edge at Γ has three levels within 36 meV. With it, the second pair of levels there lies 21 meV lower than the first, and the third 982 meV lower. The closest fit to one threefold level has a split-off energy of 971 meV. That doesn't count as a value, since without the coupling another level lies 874 meV lower, and the coupling here may be strong enough to mingle the two.", "Without the coupling, the conduction edge isn't a threefold level that lies clear of the other bands, so it gets no split-off energy."]}, "run_times": {"this_property": ["r²SCAN single point, 2 runs (7 atoms): 7 s (75 k-points) and 9 s (243 k-points) on 4 vCPUs (Intel Xeon).", "r²SCAN single point with band energies, 3 runs (7 atoms, 75 k-points): from 6 s (bands at 6 k-points) to 10 s (bands at 39 k-points) on 4 vCPUs (Intel Xeon), summing to 23 s.", "r²SCAN+SOC single point with band energies (7 atoms, 75 k-points, with a search for the band edges): 48 s on 16 vCPUs (Intel Xeon).", "Together these used 15 vCPU-minutes."]}}